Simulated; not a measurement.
{"formula": "C6H12CuN2O8", "space_group": "Fdd2", "property": "orbital make-up of the electronic states", "method": {"name": "r²SCAN+rVV10, with Löwdin's projections of the states", "program": "our DFT code", "known_error": "In our tests on 61 crystals, our DFT code and VASP agreed within 0.05 eV on a centre and 1 point on a share nine times in ten, but another choice of orbitals often changes a share by 10 to 60% of itself, and typically moves a centre by 0.1 eV, or by 0.3 for an early metal's d and 0.7 for a metal's p."}, "notes": ["Our DFT code projects the states on free atoms' orbitals, made orthogonal by Löwdin's method, and our own script averages over energy, so counts and shares are approximate.", "A shell's centre is the mean energy of the middle 80% of its filled states, over all its element's atoms, and its marks are the means around their 10% and 90% points. Its count includes its share of the bonds, so a formally empty shell has one too.", "What a shell has below the lowest energy that is counted, as in the 2s bands of N, O and F, is left out, so its count can be short.", "Energies are from the valence-band top, and states are counted down to −12 eV. A shell may have gaps between its marks, so its centre is a mean and needn't be a level. Weight in a distant band can pull a mark far out, and the centre too.", "The shares of the highest filled and the lowest empty state are means over any states that are degenerate with them. Those within 0.3 eV can differ, since a flatter band nearby can outweigh that state.", "The rest of the states lies in shells that aren't named, such as most elements' outer s, or in no orbital, as between the atoms. Most metals' empty p shells aren't projected on, so their neighbours' counts and shares take in part of that weight.", "The remaining notes are on the crystal's structure and ground state.", "r²SCAN binds monovalent Cu in oxides too weakly against divalent Cu and the metal, by about 0.1 eV for each Cu atom in our test against measurement. So it makes Cu₂O unstable against CuO and Cu, though the real one is stable.", "Without a U, the gap in r²SCAN+rVV10 of a compound with moments on an open d shell can be several times too narrow.", "r²SCAN+rVV10 can choose the wrong magnetic order, or give one to a crystal that really has none."], "caution": "The crystal's structure or ground state is in some doubt; see the notes after the results.", "structure": {"cell": {"a": 13.39, "b": 16.293, "c": 9.045}, "sites": [["N", "16b", 0.0702, 0.1015, 0], ["H", "16b", -0.005, 0.0889, 0.0068], ["H", "16b", 0.0495, 0.2946, 0.9872], ["H", "16b", 0.0677, 0.2566, 0.4984], ["H", "16b", 0.0831, 0.1343, 0.9025], ["H", "16b", 0.0905, 0.1355, 0.0921], ["H", "16b", 0.1072, 0.0457, 1.0018], ["Cu", "8a", 0, 0, 0.4944], ["C", "16b", 0.0318, 0.1968, 0.4949], ["C", "16b", 0.0526, 0.1525, 0.6392], ["C", "16b", 0.0619, 0.1513, 0.3567], ["O", "16b", 0.037, 0.0758, 0.6506], ["O", "16b", 0.0365, 0.0773, 0.3383], ["O", "16b", 0.0826, 0.1946, 0.7462], ["O", "16b", 0.1112, 0.1894, 0.2592]], "relaxed_in": "r²SCAN+rVV10", "starting_structure": "a measured one from the Crystallography Open Database"}, "values": {"filled_shells": {"N 2p": {"electrons_per_atom": 4.3, "centre_eV": -7.8, "lower_mark_eV": -8.7, "upper_mark_eV": -5.0}, "H 1s": {"electrons_per_atom": 0.5, "centre_eV": -7.28, "lower_mark_eV": -8.9, "upper_mark_eV": -4.1}, "Cu 3d": {"electrons_per_atom": 9.2, "centre_eV": -1.91, "lower_mark_eV": -4.4, "upper_mark_eV": -0.5}, "C 2p": {"electrons_per_atom": 2.2, "centre_eV": -6.2, "lower_mark_eV": -8.8, "upper_mark_eV": -2.7}, "O 2p": {"electrons_per_atom": 4.7, "centre_eV": -4.01, "lower_mark_eV": -8.2, "upper_mark_eV": -1.4}}, "shares_within_0.3_eV_of_the_valence_band_top_percent": {"Cu 3d": 53, "O 2p": 42, "C 2p": 1, "the rest": 4}, "shares_within_0.3_eV_of_the_conduction_band_bottom_percent": {"Cu 3d": 65, "O 2p": 28, "C 2p": 2, "the rest": 5}, "shares_of_the_highest_filled_state_percent": {"Cu 3d": 63, "O 2p": 31, "C 2p": 1, "the rest": 4}, "shares_of_the_lowest_empty_state_percent": {"Cu 3d": 65, "O 2p": 28, "C 2p": 2, "the rest": 5}, "other_spins_edge_below_the_valence_band_top_eV": 0.22, "other_spins_edge_above_the_conduction_band_bottom_eV": 2.39, "top_and_bottom_have_opposite_spins": false}, "ground_state": {"method": "r²SCAN+rVV10", "program": "our DFT code", "energy_above_hull_meV_per_atom": 82, "magnetic_order": "ferromagnetic", "kind_of_order_is_decided_in_this_method": false}, "notes_on_the_results": {"notes": ["The remaining notes are on the crystal's structure and ground state.", "The magnetic order is undecided, since the lowest states are too close to rank with confidence."]}, "run_times": {"this_property": ["Our DFT code, r²SCAN+rVV10 single point with density of states (58 atoms, 4×4×4 k-mesh, 8×8×8 k-mesh for the density of states, spin-polarised): 4.9 min on 16 vCPUs (AMD EPYC)."]}}